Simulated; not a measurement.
{"formula": "InAs", "space_group": "F-43m", "property": "point defect", "of": {"defect": "Sc on In's site"}, "method": {"name": "DD-RSH-CAM supercell at one k-point, with the atoms relaxed from where r²SCAN+rVV10 left them after a search in PBEsol, and corrected for its size, with r²SCAN+rVV10's changes of energy in a larger supercell of 128 atoms", "program": "VASP 6.6.1, with our DFT code for the band gap and the permittivities, and pydefect 0.10.1 for the correction", "known_error": "This sort of defect wasn't checked systematically, but donors' levels deeper than 0.1 eV were 0.4 eV from measured ones on average, and anion vacancies' 0.2 eV; those tests had no larger supercell and no relaxation in the hybrid. This method failed a later check on impurities in Ge, which was that check's only host with a gap under 1 eV. It missed 3 of 7 measured levels, and we allowed at most a fifth. With each missed one put at a band edge, it was off by 30% of the gap on average, and a guess of mid-gap by 38%. That leaves out 23 more, which it hadn't settled or hadn't been run for. This method failed a later check on 3d metals on a host atom's site, though it would have passed without the cases in Ge. It missed 4 of 13 measured levels, and we allowed at most a fifth. With each missed one put at a band edge, it was off by 27% of the gap on average, and a guess of mid-gap by 28%. That leaves out 32 more, which it hadn't settled or hadn't been run for. Of the 8 in hosts other than Ge it missed 1, and was off by 19%, against that guess's 23%."}, "notes": ["Those differ slightly, which adds to the error of any difference between the runs, and can by itself fail a check.", "Charges from +2 to −2 were calculated, in a supercell of 54 atoms whose images lie 12.9 Å apart. There, at one mean-value k-point, away from Γ, VASP relaxed 16 defect structures with PBEsol, and then, with r²SCAN+rVV10, the best at each charge that the defect held. A relaxation stops, often at its first step in the second functional, once it is predicted to gain under 4 meV more in the first or 8 meV in the second, and that gain is counted. One that runs out of steps may have up to 50 meV left. The size correction (after Kumagai and Oba) uses a static permittivity of 14.9, from our DFT code's perturbation theory with r²SCAN. That functional gives this crystal a direct gap of only 0.15 eV, so the permittivity is a rough one, from a coarse k-mesh that avoids the points of high symmetry.", "Where Sc has a partly filled d or f shell, its levels are less sure, since its starting structures and spins come from semilocal functionals, and a hybrid too can misplace such a shell.", "An electron that might trap itself beside it wasn't sought. Only the nearest neighbours are listed, so longer bonds may be left out."], "caution": "Some of these results are doubtful; see the notes after them.", "structure": {"cell": {"a": 6.082}, "sites": [["In", "4a", 0, 0, 0], ["As", "4c", 0.25, 0.25, 0.25]], "relaxed_in": "r²SCAN+rVV10", "starting_structure": "a measured one from the Crystallography Open Database"}, "values": {"host_band_gap_eV": 0.47, "stable_charges": [0], "transition_levels": []}, "ground_state": {"method": "r²SCAN+rVV10", "program": "our DFT code", "energy_above_hull_meV_per_atom": 0, "magnetic_order": "none"}, "notes_on_the_results": {"notes": ["VASP then relaxed the perfect cell and two of the defect's structures in DD-RSH-CAM, on the same lattice but without dispersion forces. The perfect cell's atoms hardly moved. The valence-band top is the perfect cell's highest level, moved by r²SCAN's step from its k-point to the true top, and the gap of 0.5 eV is DD-RSH-CAM's by our DFT code. DD-RSH-CAM's share of exact exchange falls from 100% at short range to 7% at long range, which is the inverse of the crystal's electronic permittivity, and is half way between at 0.4 Å.", "With r²SCAN+rVV10, VASP also relaxed the states that are stable or nearly so in a larger supercell, of 128 atoms whose images lie 17.2 Å apart, and corrected them likewise. That changed their energies by +0.01 eV at 0. DD-RSH-CAM wasn't run in that cell, and its energies at those charges are given the same changes.", "The defect is neutral at every Fermi level, with no level found in the gap. No positive state was found to be stable in the gap. No negative state was found to be stable in the gap.", "Counting from the valence-band top, the study from r²SCAN+rVV10's energies, in HSE06's gap of 0.4 eV, has no level in the gap.", "At a charge of 0, it has 4 As at 2.63 Å, where In had 4 As at 2.63 Å.", "The defect's own relaxation in DD-RSH-CAM gained 0.06 eV at +2 and 0.00 eV at 0.", "The functionals r²SCAN+rVV10, HSE06 and DD-RSH-CAM agree that this defect stays neutral, with no donor or acceptor level. These results aren't independent: each hybrid starts from r²SCAN+rVV10's structures and spins and tries no other charge, and r²SCAN+rVV10 takes HSE06's band edges.", "Across a series of dopants on In's site in this crystal, r²SCAN+rVV10 and HSE06 only partly agree on the trend of the levels that both give as values. Among 14 dopants, 27 pairs of those levels have the same charges and lie at least 5% of the gap apart in some functional, and both put 20 of these pairs in the same order. That leaves out any level that one of them doesn't settle, on which they may agree less. On whether a dopant can turn positive, negative, both or neither anywhere in the gap, they agree for 20 of the 21 whose stable charges both give. DD-RSH-CAM has too few of those levels to be compared.", "The remaining notes are on the crystal's structure and ground state.", "In r²SCAN+rVV10, a gap as narrow as this crystal's is often half the real one, or less."]}, "run_times": {"this_property": ["Our DFT code, r²SCAN DFPT permittivity and Born charges with their ground state (2 atoms, 9×9×9 k-mesh, 14×14×14 k-mesh for the density and further k-points of its own for the field's response): 18 s on 4 vCPUs (Intel Xeon).", "Our DFT code, RPA@r²SCAN dielectric matrix at one q-point with its ground state (2 atoms, 2×2×2 k-mesh, 505 empty bands, 150 eV screening cutoff): 3 s on 4 vCPUs (Intel Xeon).", "Our DFT code, DD-RSH-CAM single point (2 atoms, 7×7×7 k-mesh): 9 s on 16 vCPUs (Intel Xeon).", "Our DFT code, DD-RSH-CAM's screened stand-in single point with band energies, 2 runs (2 atoms, 7×7×7 k-mesh): 13 s (bands at 1 k-point) and 17 s (bands at 2 k-points) on 16 vCPUs (Intel Xeon).", "Our DFT code, r²SCAN single point, 2 runs (2 atoms): 2 s (6×6×6 k-mesh) and 6 s (9×9×9 k-mesh) on 4 vCPUs (AMD EPYC 9R45).", "Our DFT code, r²SCAN single point with band energies, 4 runs (2 atoms, 7×7×7 k-mesh): from 3 s (bands at 2 k-points) to 5 s (bands at 4 k-points) on 4 vCPUs, summing to 16 s.", "Our DFT code, HSE06 single point with band energies, 2 runs (2 atoms, 7×7×7 k-mesh): 5 s (bands at 1 k-point) and 17 s (bands at 2 k-points) on 16 vCPUs (AMD EPYC).", "Our DFT code, r²SCAN DFPT permittivity and Born charges with their ground state (2 atoms, 5×5×5 k-mesh): 16 s on 4 vCPUs (Intel Xeon Platinum 8488C).", "Our DFT code, r²SCAN DFPT Γ-point phonons with their ground state (2 atoms, 5×5×5 k-mesh): 31 s on 4 vCPUs (Intel Xeon Platinum 8259CL).", "pydefect, finite-size charge corrections, 14 runs: 2 to 4 s each on 4 vCPUs (AMD EPYC), summing to 38 s.", "Its runs, timed or not, include those on the perfect crystal, and the semilocal search for the defect's structures."]}}